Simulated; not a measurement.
{"formula": "CsRbSiO2S", "space_group": "C2/m", "property": "band gap", "method": {"name": "HSE06, without phonons or spin–orbit coupling, but for the values that name the coupling", "program": "dft", "known_error": "In our tests on crystals other than halides to which it gave 4 to 6 eV, HSE06 missed 14 measured band gaps by 0.4 eV on average, nearly always too narrow, and 28 edges of absorption by as much, either way."}, "notes": ["HSE06's band edges were sought on its k-mesh, at points where the ground state's bands lie at or near their edges, and where its own levels pointed to a narrower gap. So a place that symmetry doesn't fix is usually taken from those bands, and is only rough.", "Coordinates of k are in the reciprocal axes of the conventional cell."], "structure": {"cell": {"a": 12.746, "b": 6.605, "c": 8.531, "beta": 126.12}, "sites": [["Cs", "4i", 0.0889, 0, 0.3169], ["Rb", "4i", 0.3544, 0, 0.2564], ["Si", "4i", 0.3984, 0, 0.8348], ["O", "4g", 0, 0.3207, 0], ["O", "4i", 0.3912, 0, 0.6427], ["S", "4i", 0.2189, 0, 0.7916]], "relaxed_in": "r²SCAN+rVV10", "starting_structure": "a calculated one from the Open Quantum Materials Database"}, "values": {"band_gap_eV": 4.79, "gap_type": "indirect, but nearly direct", "valence_top_at": "near k = (0, 0.28, 0)", "conduction_bottom_at": "Γ", "least_direct_gap_eV": 4.82, "least_direct_gap_at": "Γ", "band_gap_with_spin_orbit_eV": 4.79}, "ground_state": {"method": "r²SCAN+rVV10", "program": "dft", "energy_above_hull_meV_per_atom": 72, "band_gap_eV": 4.05, "magnetic_order": "none"}, "notes_on_the_results": {"notes": ["At their nearest, the two edges' k-points lie 0.26 Å⁻¹ apart.", "Spin–orbit coupling doesn't change the gap in r²SCAN on this structure, and so is taken not to change HSE06's."]}, "run_times": {"this_property": ["HSE06 single point with band energies (12 atoms, 3×3×3 k-mesh, bands at 7 k-points): 22 s on 16 vCPUs (Intel Xeon).", "r²SCAN single point, 2 runs (12 atoms): 11 s (36 k-points) and 25 s (144 k-points) on 4 vCPUs (Intel Xeon).", "r²SCAN single point with band energies (12 atoms, 36 k-points, bands at 78 k-points): 11 s on 16 vCPUs (Intel Xeon).", "r²SCAN single point with band energies (12 atoms, 36 k-points, bands at 14 k-points): 8 s on 4 vCPUs (Intel Xeon).", "r²SCAN+SOC single point with band energies (12 atoms, 36 k-points, with a search for the band edges over many further k-points): 13 s on 16 vCPUs (Intel Xeon).", "Together these used 15 vCPU-minutes.", "Of these, the runs added for a study of the band edges with spin–orbit coupling (methods run: r²SCAN, r²SCAN+SOC) used 9.3 vCPU-minutes.", "A calculation may also rest on runs that weren't added for it."]}}